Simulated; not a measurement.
{"formula": "B2SeS2", "space_group": "I4_1md", "property": "infrared spectrum", "method": {"name": "r²SCAN, from the harmonic vibrations at Γ and the Born charges", "program": "dft", "known_error": "In our tests of r²SCAN on 200 measured infrared and Raman lines of 41 crystals, half of the frequencies were within 1.6% and nine in ten within 7%, soft ones worst, but no intensity was compared with a measurement."}, "notes": ["By symmetry, the optical modes are 5B1 + 2B2, seen in Raman spectra alone; 4A1 + 7E, seen in both Raman and infrared spectra; and 2A2, seen in neither.", "Only a few kinds of bond are examined in naming a mode's motion, so it may also stretch others.", "The lines are at their harmonic, transverse frequencies. Stability away from Γ wasn't calculated. Intensities are areas, averaged over directions and for a mole of the formula as it's written. A relative one has the largest as 100, and is null where symmetry forbids the line. Brackets give the direction of the field that is absorbed. Only the main shares of the kinetic energy are given.", "The remaining notes are on the crystal's structure and ground state.", "The gap in r²SCAN is typically 20 to 30% too narrow, by our tests."], "structure": {"cell": {"a": 6.008, "c": 8.811}, "sites": [["B", "8b", 0, 0.2235, 0], ["Se", "4a", 0, 0, 0.6168], ["S", "8b", 0, 0.2641, 0.2163]], "relaxed_in": "r²SCAN", "starting_structure": "a calculated one from the Alexandria database"}, "values": {"infrared_active_lines": 11, "strongest_line_cm-1": 574, "its_intensity_km_per_mol": 1016, "total_intensity_km_per_mol": 1556, "highest_polar_longitudinal_frequency_cm-1": 828, "lines": [{"frequency_cm-1": 110, "symmetry": "E (⊥ c)", "relative_intensity": 0, "raman_active": true, "kinetic_energy": "Se 86%"}, {"frequency_cm-1": 166, "symmetry": "B1", "relative_intensity": null, "raman_active": true, "kinetic_energy": "Se 93%"}, {"frequency_cm-1": 190, "symmetry": "E (⊥ c)", "relative_intensity": 0, "raman_active": true, "kinetic_energy": "Se 43%, S 42%, B 16%"}, {"frequency_cm-1": 192, "symmetry": "B2", "relative_intensity": null, "raman_active": true, "kinetic_energy": "S 85%"}, {"frequency_cm-1": 230, "symmetry": "E (⊥ c)", "relative_intensity": 0, "raman_active": true, "kinetic_energy": "S 90%"}, {"frequency_cm-1": 260, "symmetry": "A1 (∥ c)", "relative_intensity": 0, "raman_active": true, "kinetic_energy": "Se 49%, S 44%"}, {"frequency_cm-1": 311, "symmetry": "A2", "relative_intensity": null, "raman_active": false, "kinetic_energy": "S 95%"}, {"frequency_cm-1": 361, "symmetry": "E (⊥ c)", "relative_intensity": 0, "raman_active": true, "kinetic_energy": "S 74%, Se 19%"}, {"frequency_cm-1": 377, "symmetry": "B1", "relative_intensity": null, "raman_active": true, "kinetic_energy": "S 95%"}, {"frequency_cm-1": 414, "symmetry": "A1 (∥ c)", "relative_intensity": 0, "raman_active": true, "kinetic_energy": "S 91%"}, {"frequency_cm-1": 492, "symmetry": "B1", "relative_intensity": null, "raman_active": true, "kinetic_energy": "S 94%"}, {"frequency_cm-1": 520, "symmetry": "A2", "relative_intensity": null, "raman_active": false, "kinetic_energy": "B 95%", "motion": "stretches B–S"}, {"frequency_cm-1": 559, "symmetry": "B2", "relative_intensity": null, "raman_active": true, "kinetic_energy": "B 85%", "motion": "stretches B–S"}, {"frequency_cm-1": 574, "symmetry": "E (⊥ c)", "relative_intensity": 100, "raman_active": true, "kinetic_energy": "B 82%, S 16%", "motion": "stretches B–S"}, {"frequency_cm-1": 596, "symmetry": "E (⊥ c)", "relative_intensity": 7, "raman_active": true, "kinetic_energy": "B 81%, S 17%", "motion": "stretches B–S"}, {"frequency_cm-1": 640, "symmetry": "A1 (∥ c)", "relative_intensity": 27, "raman_active": true, "kinetic_energy": "B 84%, S 16%", "motion": "stretches B–S"}, {"frequency_cm-1": 693, "symmetry": "B1", "relative_intensity": null, "raman_active": true, "kinetic_energy": "B 92%", "motion": "stretches B–Se and B–S"}, {"frequency_cm-1": 724, "symmetry": "E (⊥ c)", "relative_intensity": 11, "raman_active": true, "kinetic_energy": "B 88%", "motion": "stretches B–S"}, {"frequency_cm-1": 748, "symmetry": "B1", "relative_intensity": null, "raman_active": true, "kinetic_energy": "B 98%", "motion": "stretches B–S"}, {"frequency_cm-1": 822, "symmetry": "A1 (∥ c)", "relative_intensity": 8, "raman_active": true, "kinetic_energy": "B 89%", "motion": "stretches B–Se and B–S"}]}, "ground_state": {"method": "r²SCAN", "program": "dft", "energy_above_hull_meV_per_atom": 59, "magnetic_order": "none"}, "notes_on_the_results": {"notes": ["The Born charges, as means over directions and each element's atoms, are 1.39 for B, −0.96 for Se and −0.91 for S. A line's dipole needn't follow from the mean Born charges, since their principal values run from 0.65 to 2.38 for B, from −1.76 to −0.46 for Se and from −1.21 to −0.42 for S."]}, "run_times": {"this_property": ["r²SCAN DFPT Γ-point phonons, permittivity and Born charges with their ground state (10 atoms, 5×5×5 k-mesh, further k-points of its own for the field's response): 23 s on 16 vCPUs (AMD EPYC)."]}}